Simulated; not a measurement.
{"formula": "Rb2PdI4", "space_group": "P4/mmm", "property": "effective masses", "method": {"name": "r²SCAN+rVV10 without spin–orbit coupling or phonons, as the bare bands' conductivity masses, averaged over each edge's carriers at 300 K", "program": "The DFT code and BoltzTraP2 26.3.1", "known_error": "In our tests against HSE06 with spin–orbit coupling, r²SCAN's mean masses were 8% off for the electrons of 12 semiconductors and 13% off for the holes of nine, which were mostly too light."}, "notes": ["A carrier's mass is the harmonic mean over directions.", "The distance to the next band is the least at one k-point, among the states within 0.1 eV of the edge.", "Spin–orbit coupling on its heavy atoms can change the masses markedly."], "caution": "The crystal's structure or ground state is in some doubt; see the notes after the results.", "structure": {"cell": {"a": 8.069, "c": 4.726}, "sites": [["Rb", "2e", 0, 0.5, 0.5], ["Pd", "1a", 0, 0, 0], ["I", "4j", 0.2315, 0.2315, 0]], "relaxed_in": "r²SCAN+rVV10", "starting_structure": "a calculated one, made by putting other elements into a structure from the Materials Project or the Crystallography Open Database and relaxing it with the learned potential PET-OMat"}, "values": {"electron_mass_mₑ": 0.66, "electron_masses_by_direction_mₑ": {"in the ab plane": 0.46, "along c": 5.6}, "electron_density_of_states_mass_mₑ": 1.0, "effective_density_of_conduction_states_at_300_K_per_cm3": 2.5e+19, "conduction_bottom_at": "M", "distance_to_the_next_conduction_band_eV": 3.99, "hole_mass_mₑ": 0.9, "hole_masses_by_direction_mₑ": {"in the ab plane": 0.63, "along c": 5.5}, "hole_density_of_states_mass_mₑ": 1.3, "effective_density_of_valence_states_at_300_K_per_cm3": 3.6e+19, "valence_top_at": "Z", "distance_to_the_next_valence_band_eV": 0.25}, "ground_state": {"method": "r²SCAN+rVV10", "program": "dft", "energy_above_hull_meV_per_atom": 20, "magnetic_order": "none"}, "notes_on_the_results": {"notes": ["The remaining notes are on the crystal's structure and ground state.", "In our tests on compounds of Rh, Ir, Pd, Pt or Au with oxygen or a halogen, so narrow a gap in r²SCAN+rVV10 was typically 45 to 65% narrower than HSE06's, which may itself be too wide."]}, "run_times": {"this_property": ["r²SCAN+rVV10 single point with band energies, 2 runs (7 atoms, 45 k-points): 22 s (bands at 27 k-points) and 25 s (bands at 51 k-points) on 4 vCPUs (Intel Xeon).", "r²SCAN+rVV10 single point with band energies, 4 runs (7 atoms, 45 k-points): from 11 s (bands at 153 k-points) to 18 s (bands at 320 k-points) on 16 vCPUs (Intel Xeon), summing to 55 s.", "BoltzTraP2, band interpolation and Boltzmann transport (7 atoms, 4 bands, 438 irreducible k-points): 9 s on 4 vCPUs (AMD EPYC).", "Together these used 18 vCPU-minutes."]}}